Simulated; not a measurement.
{"formula": "ZrTaCo", "space_group": "Fddd", "property": "Bader charges", "method": {"name": "r²SCAN, with Bader's analysis of the density", "program": "our DFT code", "known_error": "In our tests on over 100 crystals, our DFT code's and VASP's mean charges of an element differed by 0.01 e in the median, and by about 0.3 e at most, in perchlorates, where our DFT code's match a calculation with all the electrons."}, "notes": ["A Bader charge is not an oxidation state: in a salt it's usually smaller, and in an alloy it also counts how the atoms share the space.", "Our own script averages the atoms' charges, and gives any maximum of the density on a bond between two like atoms of a non-metal or metalloid to those atoms.", "Electrons between the atoms, as in an electride, count as an atom's unless the density has a maximum there.", "The values leave out spin–orbit coupling.", "The remaining notes are on the crystal's structure and ground state.", "r²SCAN puts the magnetic metals Cr, Fe and Co too low in energy beside many of their compounds, so one that has been made can seem unstable, most of all where that element is among its competing phases."], "structure": {"origin_choice": 2, "cell": {"a": 5.158, "b": 8.931, "c": 17.251}, "sites": [["Zr", "16g", 0.125, 0.125, 0.0419], ["Ta", "16f", 0.125, 0.4559, 0.125], ["Co", "16g", 0.125, 0.125, 0.5021]], "relaxed_in": "r²SCAN", "starting_structure": "a calculated one from the Alexandria database"}, "values": {"mean_charges_e": {"Zr": 1.11, "Ta": 0.29, "Co": -1.4}, "mean_basin_volumes_Å3": {"Zr": 15.1, "Ta": 18.8, "Co": 15.9}}, "ground_state": {"method": "r²SCAN", "program": "our DFT code", "energy_above_hull_meV_per_atom": 86, "magnetic_order": "none"}, "notes_on_the_results": {"notes": ["The remaining notes are on the crystal's structure and ground state.", "Another structure of this formula, one from OQMD in space group Fmmm, lies 14 meV per atom below the crystal."]}, "run_times": {"this_property": ["Our DFT code, r²SCAN single point with Bader charges (12 atoms, 448 k-points): 2.2 min on 4 vCPUs (Intel Xeon)."]}}